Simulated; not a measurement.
{"formula": "Ni2Rh5Pt", "space_group": "I4/mmm", "property": "magnetocrystalline anisotropy and orbital moments", "method": {"name": "r²SCAN with spin–orbit coupling, in the projected form, by second variation, summed by tetrahedra, without the spins' canting", "program": "dft", "known_error": "On 20 ferromagnetic metals in our tests, given their measured structures and orders, it had the measured easy direction for 16 and the anisotropy constant within a factor of two for 10, but another order can reverse its sign. r²SCAN has no unique form for spins that can tilt. On 60 random magnets with small cells, in the DFT code but with smearing, older PAW data and coarser k-meshes, the spin–orbit part in its multicollinear form, which we trust less, differed from the projected form's by a median of 21%, and had the other sign for 6."}, "notes": ["The anisotropy is for 0 K, and includes the dipolar energy. We haven't tested the orbital moments against measurements.", "An element's sites are numbered as they come in the structure.", "The remaining notes are on the crystal's structure and ground state.", "r²SCAN can give a metal moments that are too large, or that the real one lacks, and can choose the wrong order."], "caution": "Some of these results are doubtful; see the notes after them.", "values": {"anisotropy_constant_MJ_per_m3": -0.044, "anisotropy_energy_meV_per_magnetic_atom": -0.0042, "easy_plane_at_right_angles_to": "c", "direction_is_clear_of_the_k_point_error": false, "spin_magnetisation_T": 0.58, "orbital_moments_μB": {"spins along c": {"Ni": 0.041, "Rh1": 0.044, "Rh2": 0.053, "Pt": 0.068}, "spins along a": {"Ni": 0.051, "Rh1": 0.042, "Rh2": 0.054, "Pt": 0.048}}}, "structure": {"cell": {"a": 5.312, "c": 7.563}, "sites": [["Ni", "4c", 0, 0.5, 0], ["Rh", "2a", 0, 0, 0], ["Rh", "8f", 0.25, 0.25, 0.25], ["Pt", "2b", 0, 0, 0.5]], "relaxed_in": "r²SCAN", "starting_structure": "a calculated one from the Alexandria database"}, "ground_state": {"method": "r²SCAN", "program": "dft", "energy_above_hull_meV_per_atom": 34, "magnetic_order": "ferromagnetic"}, "notes_on_the_results": {"notes": ["Spin–orbit coupling is added to the collinear state by second variation. In r²SCAN the spin moments within atomic spheres are Ni 1.07, Rh1 0.65, Rh2 0.62, Pt 0.26 μB. The magnetic atoms are taken to be those of Ni, Rh1 and Rh2.", "The spins come out lying in the plane at right angles to c. Along c they cost 0.0042 meV per magnetic atom more, so K = −0.044 MJ/m³, to within about 0.194 from the k-points and how they are summed. K is too near its error, so which direction is easier isn't settled.", "In meV per magnetic atom, the energy along a less that along c is made of −0.0058 from spin–orbit coupling in second variation with smearing, +0.0013 from removing the smearing and +0.0003 from the dipolar fields between the atoms (without a sample's shape). Half the change in each element's spin–orbit energy is Ni −0.0490, Rh +0.0367, Pt +0.0002. That splits what two elements cause together equally between them, and would add up to the first part if second order were exact.", "Orbital moments are means over a site's atoms, projected on orthogonalised (Löwdin) atomic orbitals, in second variation, and positive where parallel to the atom's spin.", "The anisotropy field 2|K|/M would be 0.193 T, but no field, magnetic hardness or energy product is given as a value, since K's sign isn't settled.", "The elements' parts nearly cancel, so second variation may be far off a self-consistent result.", "The dipolar part is summed over the spin density of the run without spin–orbit coupling. It leaves out each atom's field on itself, taking an atom to be all the points that lie nearest to it.", "In its projected form, r²SCAN sees the spin density only along the direction that is being tested, so a tilt of the spins away from that direction has no exchange field. Symmetry lets the spins cant when they lie along some of these directions. The projected form leaves out the energy of that canting, which can exceed the whole anisotropy, and reverse its sign.", "By the DFT code's own check, second variation's spin–orbit part may be off even in sign, through terms of higher order in the coupling or too coarse a k-mesh.", "The finest k-mesh has 9,261 points. The directions' energies are summed on it by tetrahedra, which have no smearing but converge more slowly with the k-mesh. The density, the spin and orbital moments and the elements' shares have a Gaussian smearing of 0.1 eV. The PAW data and the cutoff, of 627 eV, are the defaults of the DFT code."]}, "run_times": {"this_property": ["r²SCAN single point (8 atoms, 7×7×7 k-mesh, spin-polarised): 27 s on 4 vCPUs (Intel Xeon).", "NumPy and SciPy, dipolar sum over the spin density: 5 s on 4 vCPUs (Intel Xeon).", "r²SCAN single point with force-theorem magnetic anisotropy, continued from the converged state, 2 runs (8 atoms, 7×7×7 k-mesh, spin-polarised): 3.9 min (14×14×14 k-mesh for the non-self-consistent bands) and 6.8 min (21×21×21 k-mesh for the non-self-consistent bands) on 4 vCPUs (Intel Xeon).", "Together these used 45 vCPU-minutes."]}}